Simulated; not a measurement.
{"formula": "Ca6Bi2ON", "space_group": "Fm-3m", "property": "plasma frequency and Fermi velocity", "method": {"name": "r²SCAN", "program": "The DFT code and BoltzTraP2 26.3.1", "known_error": "In our tests on 28 metals, its plasma frequencies missed the measured ones by 13% in the median and were mostly too high, most of all in the magnets Fe and FeSn, at 1.7 and 2.6 times the measured."}, "notes": ["BoltzTraP2 interpolated the bands from 104 irreducible k-points. The sums over the Fermi surface are at 300 K, without spin–orbit coupling. The plasma frequency is Drude's, unscreened. All electrons are taken to have one mean free path λ, which isn't calculated. Correlations that make electrons heavier are left out."], "structure": {"cell": {"a": 9.723}, "sites": [["Ca", "24e", 0.2525, 0, 0], ["Bi", "8c", 0.25, 0.25, 0.25], ["O", "4a", 0, 0, 0], ["N", "4b", 0.5, 0.5, 0.5]], "relaxed_in": "r²SCAN", "starting_structure": "a calculated one from the Alexandria database"}, "values": {"plasma_frequency_eV": 2.79, "rms_fermi_velocity_1e5_m_per_s": 5.42, "resistivity_times_mean_free_path_1e-16_ohm_m2": 34.9}, "ground_state": {"method": "r²SCAN", "program": "dft", "energy_above_hull_meV_per_atom": 47, "magnetic_order": "none"}, "notes_on_the_results": {"notes": ["On their own k-mesh, these sums have 0.23 states per eV and atom at the Fermi level."]}, "run_times": {"this_property": ["r²SCAN single point with band energies, 2 runs (10 atoms, 6×6×6 k-mesh): 9 s (bands at 20 k-points) and 12 s (bands at 45 k-points) on 4 vCPUs (AMD EPYC).", "r²SCAN single point with band energies, 3 runs (10 atoms, 6×6×6 k-mesh): from 10 s (bands at 104 k-points) to 19 s (bands at 320 k-points) on 16 vCPUs (AMD EPYC), summing to 48 s.", "BoltzTraP2, band interpolation and Boltzmann transport, 3 runs (10 atoms, 6 bands): from 4 s (104 irreducible k-points) to 6 s (45 irreducible k-points) on 4 vCPUs, summing to 16 s.", "Together these used 15 vCPU-minutes."]}}